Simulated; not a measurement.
{"formula": "Cs2Hg3I8", "space_group": "Cm", "property": "an insulator's gap by self-consistent GW, the same whatever the starting functional", "method": {"name": "QSGW, starting from the crystal as relaxed in r²SCAN+rVV10", "program": "VASP 6.6.1; our DFT code", "as_run": ["QSGW, by VASP on top of our DFT code's G₀W₀, on the structure that r²SCAN+rVV10 relaxed in our DFT code, without spin–orbit coupling or phonons. Starting from HSE06, the levels and orbitals are iterated in both G and the screening."], "by_quantity": ["band gap, least direct gap: QSGW"], "in_general": "Quasiparticle self-consistent GW iterates the levels and orbitals until they reproduce themselves, so it doesn't depend on the starting functional. Its screening lacks the attraction between electrons and holes and is too weak, so its gaps were 0.55 eV wider than measured ones on average over 154 crystals (Großmann and colleagues, 2025). Spin–orbit coupling and phonons, which both narrow gaps, are left out. Our DFT code calculates the first step and VASP the further cycles. Our own scripts extrapolate the first step in plane waves and k-points, add the cycles' change, corrected for their coarse mesh, and interpolate onto denser bands."}, "notes": ["QSGW, by VASP on top of our DFT code's G₀W₀, on the structure that r²SCAN+rVV10 relaxed in our DFT code, without spin–orbit coupling or phonons. Starting from HSE06, the levels and orbitals are iterated in both G and the screening."], "structure": {"cell": {"a": 7.37, "b": 21.858, "c": 7.665, "beta": 110.16}, "sites": [["Cs", "4b", 0, 0.1309, 0], ["Hg", "2a", 0.2257, 0, 0.5516], ["Hg", "4b", 0.3784, 0.1942, 0.6405], ["I", "2a", 0.3204, 0, 0.9272], ["I", "2a", 0.8759, 0, 0.2753], ["I", "4b", 0.0101, 0.3067, 1.0202], ["I", "4b", 0.4606, 0.3086, 0.4961], ["I", "4b", 0.4777, 0.0943, 0.4646]], "relaxed_in": "r²SCAN+rVV10", "starting_structure": "a calculated one from the Materials Project"}, "values": {"band_gap_by_QSGW_in_eV": 3.9, "least_direct_gap_by_QSGW_in_eV": 3.9}, "notes_on_the_results": {"notes": ["Band gap by QSGW: 3.90 eV, direct, at Γ.", "Between the two edge states HSE06 gives a gap of 2.61 eV, one step of GW from it gives 3.49 and QSGW gives 3.90.", "Spin–orbit coupling narrows r²SCAN's gap by 0.27 eV, which isn't included."], "on_the_method": {"caveats": ["The numerical error is about ±0.10 eV, its largest part from the cycles' k-mesh."], "uncertainty_of_the_calculation": {"band gap": "0.1 eV"}}}, "run_times": {"this_calculation": ["Our DFT code, G₀W₀@HSE06 quasiparticle energies with their ground state (13 atoms, 6 k-points, 1,423 bands, 100 eV screening cutoff): 1.7 min on 16 vCPUs (AMD EPYC).", "Our DFT code, G₀W₀@HSE06 quasiparticle energies with their ground state (13 atoms, 12 k-points, 1,423 bands, 100 eV screening cutoff): 3.0 min on 60 vCPUs (AMD EPYC).", "Our DFT code, G₀W₀@r²SCAN quasiparticle energies with their ground state, 2 runs (13 atoms, 1 k-point): 19 s (1,423 bands, 100 eV screening cutoff) and 68 s (1,523 bands, 105 eV screening cutoff) on 4 vCPUs (AMD EPYC).", "Our DFT code, G₀W₀@r²SCAN quasiparticle energies with their ground state (13 atoms, 1 k-point, 2,896 bands, 165 eV screening cutoff): 41 s on 16 vCPUs (AMD EPYC).", "Our DFT code, G₀W₀@r²SCAN quasiparticle energies with their ground state (13 atoms, 1 k-point, 5,625 bands, 260 eV screening cutoff): 1.8 min on 60 vCPUs (AMD EPYC).", "Our DFT code, r²SCAN+rVV10 single point with band energies, 2 runs (13 atoms, 20 k-points): 18 s (bands at 4 k-points) and 20 s (bands at 1 k-point) on 4 vCPUs.", "Our DFT code, r²SCAN single point (13 atoms, 20 k-points): 12 s on 4 vCPUs (AMD EPYC).", "Our DFT code, r²SCAN single point (13 atoms, 75 k-points): 31 s on 16 vCPUs (Intel Xeon).", "Our DFT code, r²SCAN single point with band energies (13 atoms, 20 k-points, bands at 53 k-points): 18 s on 16 vCPUs (AMD EPYC).", "Our DFT code, r²SCAN single point with band energies, 2 runs (13 atoms, 20 k-points): 16 s (bands at 1 k-point) and 22 s (bands at 5 k-points) on 4 vCPUs (AMD EPYC).", "Our DFT code, r²SCAN+SOC single point with band energies (13 atoms, 20 k-points, with a search for the band edges over many further k-points): 43 s on 16 vCPUs (AMD EPYC)."]}}